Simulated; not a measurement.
{"formula": "BaIn2O4", "space_group": "P2_1/c", "property": "point defect", "of": {"defect": "Ba on In's site", "site": ["In", "4e", 0.4445, 0.2462, 0.4462]}, "method": {"name": "r²SCAN supercell at one k-point, searched from several starting structures in PBEsol, relaxed in VASP, given its energies by single points in our DFT code, corrected for its size, and set against HSE06's band edges, with VASP's changes of energy in a larger supercell of 224 atoms", "program": "VASP 6.6.1 for the supercells' structures, with our DFT code for their energies, our DFT code for the band edges and the permittivity, and pydefect 0.10.1 for the correction", "known_error": "This sort of defect wasn't checked systematically, but donors' levels deeper than 0.1 eV were 0.4 eV from measured ones on average, and anion vacancies' 0.6 eV; formation energies were 0.5 eV off for Schottky and Frenkel pairs, nearly all in halides, and a like calculation of neutral oxygen vacancies was 0.8 eV off; those tests had no larger supercell. All those tests but the oxygen vacancies' had VASP's energies for the supercells, and not our DFT code's. The cells weren't relaxed again in our DFT code, which would usually change the energies only slightly."}, "notes": ["O₂ is taken as no richer than at 1000 K and 1 bar, and all else is at 0 K.", "The remaining notes are on the crystal's structure and ground state.", "The gap of an oxide of Zn, Cd, In or tetravalent Sn in r²SCAN is often half the real one."], "caution": "Some of these results are doubtful; see the notes after them.", "values": {"host_band_gap_eV": 2.71, "stable_charges": [1, -1], "transition_levels": [{"charges": "+1/-1", "above_valence_band_eV": 1.02, "below_conduction_band_eV": 1.69}], "formation_energy_with_fermi_level_at_valence_band_top_eV": {"+1": 0.93, "-1": 2.97}, "formation_energy_with_fermi_level_in_mid_gap_eV": 1.61, "growth_for_these_energies": {"favours_the_defect": "most", "chemical_potentials_from_elements_at_0_K_eV": {"Ba": -4.7, "In": -2.98}, "in_equilibrium_with": ["O₂ gas at 1000 K and 1 bar", "solid In₂O₃ from the Materials Project", "solid Ba₂In₂O₅ from the Materials Project"]}, "opposite_growth": {"chemical_potentials_from_elements_at_0_K_eV": {"Ba": -2.72, "In": 0.0}, "in_equilibrium_with": ["elemental In", "solid In₂O₃ from the Materials Project", "solid Ba₂In₂O₅ from the Materials Project"], "adds_to_formation_energy_eV": 0.99}}, "structure": {"cell": {"a": 10.424, "b": 5.847, "c": 14.478, "beta": 110.06}, "sites": [["Ba", "4e", 0.0799, 0.2438, 0.4384], ["Ba", "4e", 0.2461, 0.7436, 0.3092], ["In", "4e", 0.0821, 0.2433, 0.1864], ["In", "4e", 0.2729, 0.7496, 0.5701], ["In", "4e", 0.3784, 0.2457, 0.6929], ["In", "4e", 0.4445, 0.2462, 0.4462], ["O", "4e", 0.0089, 0.0175, 0.2677], ["O", "4e", 0.0914, 0.6948, 0.4463], ["O", "4e", 0.1881, 0.0419, 0.6149], ["O", "4e", 0.2155, 0.5069, 0.6543], ["O", "4e", 0.2833, 0.2025, 0.8168], ["O", "4e", 0.367, 0.5755, 0.9803], ["O", "4e", 0.419, 0.0523, 0.065], ["O", "4e", 0.4614, 0.5958, 0.1917]], "relaxed_in": "r²SCAN", "starting_structure": "a calculated one from the Materials Project"}, "ground_state": {"method": "r²SCAN", "program": "our DFT code", "energy_above_hull_meV_per_atom": 20, "magnetic_order": "none"}, "notes_on_the_results": {"notes": ["Charges from +1 to −1 were calculated, in a supercell of 112 atoms whose images lie 11.7 Å apart. There, at one mean-value k-point, away from Γ, VASP relaxed 138 defect structures with PBEsol, and then, with r²SCAN, the best at each charge that the defect held. A relaxation stops, often at its first step in the second functional, once it is predicted to gain under 4 meV more in the first or 8 meV in the second, and that gain is counted. One that runs out of steps may have up to 50 meV left. The size correction (after Kumagai and Oba) uses a static permittivity of 16 to 33 by axis. Each of three sites of In had its own search through the charges. The numbers here are for the site In4, on which the defect costs least in r²SCAN, to within 0.05 eV, at a charge of +1. Of the four sites that In has, only three were calculated.", "Aligned by the mean electrostatic potential, HSE06's valence-band top lies 0.72 eV below r²SCAN's, and its conduction-band bottom 0.16 eV above r²SCAN's, whose gap is 1.83 eV with the supercell's settings. Unless it is said below, a deep level stays put while those edges move, so its depth changes by that edge's shift.", "The formation energies and levels are from single points in our DFT code with r²SCAN, at the same k-point, on the structures that VASP relaxed: the perfect cell's and the defect's at charges of +1, 0 and −1, and also as the trapped hole distorts it. The elements' energies are our DFT code's too, as the chemical potentials are. The structures, the spins, the orbitals that decide which states count, the changes in the larger supercell and the relaxation that follows a capture are VASP's. So are r²SCAN's own gap and band edges above. Any other structure's energy is VASP's, plus the two codes' difference at the nearest of those charges.", "With r²SCAN, VASP also relaxed the states that are stable or nearly so in a larger supercell, of 224 atoms whose images lie 14.7 Å apart, and corrected them likewise. That changed their energies by +0.04 eV at +1, −0.04 eV at 0, −0.01 eV at 0 with the hole trapped and −0.03 eV at −1. The results include those changes, while the structures, the relaxation that follows a capture and any other state's energy are the first cell's. Counting from the valence-band top, the first cell alone gave (+1/−1) at 1.06 eV.", "The level (+1/−1) takes more than one electron at once (negative U), and there the charge 0 lies 0.14 eV higher with its hole self-trapped (and its self-interaction taken out).", "At a charge of −1, it has 5 O at 2.39 to 2.68 Å, where In had 5 O at 2.06 to 2.33 Å. At a charge of +1, it has 6 O at 2.44 to 2.75 Å, where In had 6 O at 2.06 to 2.66 Å, and lies 0.4 Å off the site, and one O atom has moved 3.1 Å off its site, and two O have formed a bond of 1.48 Å.", "The following capture's numbers are only for information, and aren't settled, since one of its two states is never stable. At a charge of 0 the defect can capture an electron from the conduction-band bottom, which frees 1.82 eV. The atoms then move, by 6.0 amu^½ Å in mass-weighted distance, and give 1.29 eV to phonons, so the emission peaks at 0.53 eV. Of that relaxation, 0.27 eV is the correction for the cell's size, mostly for the ions' polarisation beyond it. The motion and its forces are only those within the cell. By the forces that set off that motion, the phonons' mean energy is 49 meV, and so the Huang–Rhys factor is 27. That makes the band 0.59 eV wide at half its height in the cold, and 0.69 eV at 300 K. The two states' parabolas cross 0.05 eV up, which is the classical barrier to capture without light. Any error in HSE06's gap passes into these energies. This capture is at the level (0/−1), 0.88 eV above the valence-band top and 1.82 eV below the conduction-band bottom. That isn't among the levels above, since the state at a charge of 0 misses being stable by 0.14 eV where it comes nearest. In that state the hole traps itself. It is shared by two O, which close from 2.76 to 2.33 Å and hold 44% and 39% of its orbital.", "The levels on the other sites are only for information, and are from r²SCAN's energies in the first supercell, counted from HSE06's valence-band top. On In2 it costs 1.38 eV more in mid-gap, and has (+2/0) at 0.84 eV; (0/−1) at 1.10 eV, though not all of that is settled. On In1 it costs 2.25 eV more in mid-gap, and has (+3/+1) at 0.35 eV; (+1/0) at 1.33 eV; (0/−1) at 1.34 eV.", "With the Fermi level at the valence-band top, the formation energy is 2.08 eV at a charge of 0. By these runs that charge is never stable.", "This Ba has no valence electron left to give once the defect's charge is −1, so at +1 the further holes are on the host's atoms. Only the nearest neighbours are listed, so longer bonds may be left out. An element's sites are numbered in the order in which the structure lists them. HSE06 often makes so wide a gap too narrow, by a few tenths of an eV or, in the widest, by over 2 eV, so levels may lie further from one edge or both than is given, and one just inside the true gap may be missed. The edges' error also passes into the formation energies of charged states, and of those with a shallow or localised carrier.", "The remaining notes are on the crystal's structure and ground state.", "The crystal lies 20 meV per atom above another structure of this formula, one from OQMD in space group P2_1/m."]}, "run_times": {"this_property": ["Our DFT code, r²SCAN single point (56 atoms, 12 k-points): 59 s on 4 vCPUs (Intel Xeon Platinum 8124M).", "Our DFT code, HSE06 single point with band energies (56 atoms, 12 k-points, bands at 7 k-points): 13 min on 32 vCPUs (Intel Xeon).", "Our DFT code, r²SCAN single point with band energies (56 atoms, 30 k-points, bands at 4 k-points): 38 s on 4 vCPUs (Intel Xeon 6975P-C).", "Our DFT code, r²SCAN DFPT Γ-point phonons, permittivity and Born charges with their ground state (56 atoms, 18 k-points, further k-points of its own for the field's response): 10 min on 16 vCPUs (AMD EPYC).", "pydefect, finite-size charge corrections, 165 runs: 2 to 9 s each on 4 vCPUs, summing to 6.8 min.", "Our DFT code, r²SCAN single point, 5 runs (112 atoms, 1 k-point): from 69 s (charged cell) to 3.0 min (spin-polarised) on 4 vCPUs (Intel Xeon), summing to 9.6 min.", "Our DFT code, r²SCAN single point with band energies (56 atoms, 30 k-points, bands at 12 k-points): 2.3 min on 4 vCPUs (Intel Xeon).", "Its runs, timed or not, include those on the perfect crystal, and any on an element, but not those behind its hull of competing phases."]}}